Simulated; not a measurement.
{"formula": "FrLi2As", "space_group": "Pmmn", "property": "spin–orbit splittings at the band edges", "method": {"name": "r²SCAN with spin–orbit coupling", "program": "dft", "known_error": "In our tests on 11 semiconductors with no atom heavier than tellurium, r²SCAN's split-off energies were typically 5% under the measured ones (in Carrier and Wei, arXiv:cond-mat/0403409), while its gaps are usually too narrow, and its spin splittings have had only one test against measurement (Sakano et al., arXiv:1205.3005)."}, "notes": ["The bands, and so the gap, were made self-consistent with spin–orbit coupling, with no atom moved.", "The crystal has an inversion, which with time reversal keeps every level twofold, so no band's spins are split.", "The remaining notes are on the crystal's structure and ground state.", "Nearly all the compounds of Fr from which the hull is built are copies of like elements' compounds, so a missing competing phase is likelier than usual."], "caution": "The crystal's structure or ground state is in some doubt; see the notes after the results.", "structure": {"origin_choice": 2, "cell": {"a": 4.482, "b": 7.058, "c": 6.861}, "sites": [["Fr", "2a", 0.25, 0.25, 0.0918], ["Li", "4e", 0.25, 0.0653, 0.5752], ["As", "2b", 0.25, 0.75, 0.3776]], "relaxed_in": "r²SCAN+rVV10", "starting_structure": "a guess, made by putting other elements into another crystal's structure, with its cell estimated from like compounds, by learned potentials and a fit to DFT's volumes"}, "values": {"r²SCAN_gap_without_the_coupling_eV": 0.8, "r²SCAN_gap_with_the_coupling_eV": 0.8, "valence_top_at": "Γ", "conduction_bottom_at": "Γ", "valence_spin_splitting_meV": 0, "valence_spin_splitting_coefficient_α_eV_Å": 0, "conduction_spin_splitting_meV": 0, "conduction_spin_splitting_coefficient_α_eV_Å": 0}, "ground_state": {"method": "r²SCAN+rVV10", "program": "dft", "energy_above_hull_meV_per_atom": 0, "magnetic_order": "none"}, "notes_on_the_results": {"notes": ["Without the coupling, neither edge is a threefold level that lies clear of the other bands, so no split-off energy is given.", "The remaining notes are on the crystal's structure and ground state.", "At its size, the gap in r²SCAN+rVV10 is typically 20 to 40% too narrow, by our tests, and can be under half the real one."]}, "run_times": {"this_property": ["r²SCAN single point, 2 runs (8 atoms): 11 s (48 k-points) and 16 s (200 k-points) on 4 vCPUs (Intel Xeon).", "r²SCAN single point with band energies (8 atoms, 120 k-points, bands at 125 k-points): 13 s on 16 vCPUs (Intel Xeon).", "r²SCAN single point with band energies (8 atoms, 120 k-points, bands at 16 k-points): 14 s on 4 vCPUs (Intel Xeon).", "r²SCAN+SOC single point with band energies (8 atoms, 72 k-points, with a search for the band edges over many further k-points): 44 s on 16 vCPUs (AMD EPYC).", "Together these used 18 vCPU-minutes."]}}